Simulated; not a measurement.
{"formula": "K2Li2ThTe4", "space_group": "C2/m", "property": "Bader charges", "method": {"name": "r²SCAN+rVV10, with Bader's analysis of the density", "program": "our DFT code", "known_error": "In our tests on over 100 crystals, our DFT code's and VASP's mean charges of an element differed by 0.01 e in the median, and by about 0.3 e at most, in perchlorates, where our DFT code's match a calculation with all the electrons."}, "notes": ["Sites are numbered by element in the order of the structure's list, and are given only where an element's atoms differ by 0.05 e or more.", "A Bader charge is not an oxidation state: in a salt it's usually smaller, and in an alloy it also counts how the atoms share the space.", "Our own script averages the atoms' charges, and gives any maximum of the density on a bond between two like atoms of a non-metal or metalloid to those atoms.", "The values leave out spin–orbit coupling.", "The remaining notes are on the crystal's structure and ground state.", "The gap in r²SCAN+rVV10 is typically 20 to 30% too narrow, by our tests.", "With spin–orbit coupling a gap in r²SCAN+rVV10 is usually too narrow, so it needn't be nearer the real one than the gap without."], "values": {"mean_charges_e": {"K": 0.81, "Li": 0.87, "Th": 2.05, "Te": -1.35}, "charges_of_unlike_sites_e": {"Te1": -1.45, "Te2": -1.26}, "mean_basin_volumes_Å3": {"K": 23.4, "Li": 3.9, "Th": 23.9, "Te": 53.8}}, "structure": {"cell": {"a": 16.547, "b": 4.558, "c": 8.337, "beta": 110.82}, "sites": [["K", "4i", 0.1375, 0, 0.563], ["Li", "4i", 0.3164, 0, 0.009], ["Th", "2a", 0, 0, 0], ["Te", "4i", 0.2008, 0, 0.1885], ["Te", "4i", 0.484, 0, 0.2471]], "relaxed_in": "r²SCAN+rVV10", "starting_structure": "a calculated one from the Alexandria database"}, "ground_state": {"method": "r²SCAN+rVV10", "program": "our DFT code", "energy_above_hull_meV_per_atom": 3, "magnetic_order": "none"}, "run_times": {"this_property": ["Our DFT code, r²SCAN+rVV10 single point with Bader charges (9 atoms, 128 k-points): 42 s on 4 vCPUs (Intel Xeon)."]}}